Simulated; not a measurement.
{"formula": "MnSbTe", "space_group": "P3m1", "property": "magnetic ground state among collinear orders", "method": {"name": "r²SCAN+rVV10", "program": "dft", "known_error": "On metals of V to Ni other than oxides and halides in our tests, it told rightly whether a magnet has a net moment or is an antiferromagnet in 82 of 96, made strong magnets' net moments 14% too large on average, and gave moments to 13 of 22 that have no magnetic order. Its competing phases and elements may have used any of our builds. Put on one zero, their energies agreed within 0.13 meV per atom in nine of ten, but about one magnetic run in fifty ended in another state."}, "notes": ["The moments are spins alone, and a site's is that within a sphere whose radius is about 0.4 of its atom's shortest bond.", "The values with spin–orbit coupling rest on a further run, with no atom moved and the spins started along c. All the others leave it out.", "Plain r²SCAN's moments in the antiferromagnetic metals that we tested were about right where the measured ones are large, but 1 to 2 μB too high where those are about 2 μB or less. Plain r²SCAN also gives moments, small or large, to many metals that have no magnetic order.", "r²SCAN's large moments on Mn made several metals' volumes over 5% too large in our tests."], "caution": "Some of these results are doubtful; see the notes after them.", "values": {"magnetic_order": "antiferromagnetic", "kind_of_order_is_decided_in_this_method": true, "net_moment_μB_per_formula_unit": 0.0, "site_moments_μB": {"Mn": [3.59, -3.59], "Sb": [0.21, -0.21], "Te": [0.1, -0.1]}, "with_spin_orbit": {"sizes_of_spin_moments_μB": {"Mn": 3.58, "Sb": 0.21}}, "without_it_on_the_same_k_points": {"sizes_of_spin_moments_μB": {"Mn": 3.58, "Sb": 0.21}}, "list_of_orders": [{"order": "the ground state's order (spins opposed in none of the Mn–Mn pairs at 3.90 Å, all at 5.68 Å and none at 6.76 Å)", "energy_meV_per_magnetic_atom": -44}, {"order": "parallel spins", "energy_meV_per_magnetic_atom": 0}, {"order": "spins opposed in 2/3 of the Mn–Mn pairs at 3.90 Å, all at 5.68 Å and 1/3 at 6.76 Å", "energy_meV_per_magnetic_atom": 74}, {"order": "spins opposed in 2/3 of the Mn–Mn pairs at 3.90 Å, none at 5.68 Å and 2/3 at 6.76 Å", "energy_meV_per_magnetic_atom": 81}]}, "structure": {"cell": {"a": 3.956, "c": 5.545}, "sites": [["Mn", "1a", 0, 0, 0], ["Sb", "1b", "1/3", "2/3", 0.2626], ["Te", "1c", "2/3", "1/3", 0.7428]], "relaxed_in": "r²SCAN+rVV10", "starting_structure": "a calculated one from the Alexandria database"}, "ground_state": {"method": "r²SCAN+rVV10", "program": "dft", "energy_above_hull_meV_per_atom": 198}, "notes_on_the_results": {"notes": ["By their coarse meshes of k-points, the list's energies can be several meV off.", "Another structure of this formula, one built by analogy with a form of FeSbTe, in space group P2_1/c, lies 75 meV per atom below the crystal.", "Spins are parallel out to 3.96 Å, and opposed in all of the Mn–Mn pairs at 5.55 Å and in all at 6.81 Å. The spins form alternating (001) layers, 5.5 Å apart.", "This is the lowest state found from six collinear starts. The list's distances and energies, per Mn, are from rougher runs with fewer k-points, on the structure relaxed from parallel spins. With the two compared states relaxed and with the full k-points, this state lies 56 meV per Mn below parallel spins. The list leaves out further states, from +83 up."]}}